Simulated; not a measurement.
{"formula": "TaFeB2", "space_group": "Pnma", "property": "magnetic moments under pressure", "method": {"name": "r²SCAN, from cells of slightly less and more volume with the shape and atoms relaxed, at 0 K", "program": "dft", "known_error": "In our tests of r²SCAN on three strongly magnetic metals, the net moment's fall with pressure was within 12% of the measured one in two of them, but three times too small in YFe₂, and in 29 crystals whose d ln m/d ln V was 1 or more, another meta-GGA found no magnetic order in half, and typically differed by a factor of two in the rest."}, "notes": ["The values leave out spin–orbit coupling.", "The remaining notes are on the crystal's structure and ground state.", "r²SCAN can give a metal moments that are too large, or that the real one lacks, and can choose the wrong order."], "values": {"log_moment_slope_with_log_volume": 1.67, "hydrostatic_bulk_modulus_GPa": 272}, "structure": {"cell": {"a": 6.132, "b": 3.062, "c": 8.246}, "sites": [["Ta", "4c", 0.1368, 0.25, 0.1343], ["Fe", "4c", 0.4909, 0.25, 0.8902], ["B", "4c", 0.1633, 0.25, 0.8305], ["B", "4c", 0.25, 0.25, 0.4239]], "relaxed_in": "r²SCAN", "starting_structure": "a calculated one from the Open Quantum Materials Database"}, "ground_state": {"method": "r²SCAN", "program": "dft", "energy_above_hull_meV_per_atom": 0, "magnetic_order": "antiferromagnetic"}, "notes_on_the_results": {"notes": ["With 2% less and more volume (steps of 0.02 in ln V), and the shape and atoms relaxed, in the same magnetic order, the pressure changes by +5.68 and −5.22 GPa, which is a bulk modulus of 272 GPa. Each 1% of volume changes a by 0.39%, b by 0.29% and c by 0.32%.", "The integral of the spin density's size, which is 0.63 μB per atom, changes by −3.42% when squeezed and by +3.26% when stretched, so d ln m/d ln V is 1.67."]}, "run_times": {"this_property": ["r²SCAN relaxation in a fixed cell, 6 runs (16 atoms, 528 k-points, spin-polarised): from 35 s (2 steps) to 54 s (4 steps) on 16 vCPUs (AMD EPYC), summing to 4.4 min."]}}